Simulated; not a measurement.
{"formula": "K2Cd(CN)4", "space_group": "Fd-3m", "property": "relaxed structure and ground state", "method": {"name": "optB88-vdW", "program": "VASP 6.6.1", "in_general": "The crystal is relaxed with density functional theory in VASP, a plane-wave PAW code, using optB88-vdW, a nonlocal van der Waals functional, with spin. DFT starts from a learned potential's guess (PET-MAD or PET-OMat) where that lies near the starting structure, and from the starting structure too where the guess goes far. A few collinear magnetic orders are tried wherever a moment survives, and the relaxation keeps the starting symmetry unless such an order lowers it. All this is at 0 K, for perfectly ordered crystals, without zero-point energy, spin–orbit coupling or a Hubbard U. VASP gives the energies, forces and stresses, and our own optimiser moves the atoms and the cell, with the stress corrected for the finite cutoff."}, "structure": {"origin_choice": 2, "cell": {"a": 12.787}, "sites": [["K", "16c", 0, 0, 0], ["Cd", "8b", 0.375, 0.375, 0.375], ["C", "32e", 0.2752, 0.2752, 0.2752], ["N", "32e", 0.2225, 0.2225, 0.2225]], "relaxed_in": "optB88-vdW", "starting_structure": "a calculated one from the Materials Project", "before_relaxation": {"space_group": "Fd-3m", "origin_choice": 2, "cell": {"a": 13.063}, "sites": [["K", "16c", 0, 0, 0], ["Cd", "8b", 0.375, 0.375, 0.375], ["C", "32e", 0.2767, 0.2767, 0.2767], ["N", "32e", 0.2249, 0.2249, 0.2249]]}}, "values": {"volume_Å3_per_atom": 23.76, "density_g_per_cm3": 1.87, "formation_energy_eV_per_atom": -0.138, "band_gap_eV": 5.96, "least_direct_gap_eV": 6.04, "magnetic_order": "none"}, "notes_on_the_results": {"notes": ["Relaxed K₂Cd(CN)₄: space group Fd-3m, 22 atoms in the primitive cell, 23.76 Å³ per atom, 1.87 g/cm³", "Neighbours: K has 6 N at 2.89 Å [KN₆ octahedron, angles 75 to 105°]. Cd has 4 C at 2.21 Å [CdC₄ tetrahedron]. C has 1 N at 1.17 Å and 1 Cd at 2.21 Å (N–C–Cd 180°). N has 1 C at 1.17 Å and 3 K at 2.89 Å.", "Formation energy: −0.138 eV per atom, from bcc K (space group Im-3m), hcp Cd (space group P6_3/mmc), graphite (space group P6_3/mmc) and N₂ molecules.", "Magnetism: no moments survive from a start with parallel spins.", "Band gap (optB88-vdW): 5.96 eV, indirect, from X to Γ. The least direct gap is 6.04 eV, at X."]}, "run_times": {"this_calculation": ["The learned potential PET-MAD, first guess at the structure, which DFT may not use (22 atoms): 13 s on 4 vCPUs (AMD EPYC).", "VASP, optB88-vdW single point, 2 runs (22 atoms): 55 s (2×2×2 k-mesh, spin-polarised, light settings) and 91 s (4×4×4 k-mesh) on 32 vCPUs (Intel Xeon).", "The learned potential PET-OMat, finite-difference Hessian to precondition DFT's relaxation (22 atoms): 11 s on 4 vCPUs (AMD EPYC).", "VASP, optB88-vdW relaxation (22 atoms, 2×2×2 k-mesh, 3 steps): 2.5 min on 32 vCPUs (Intel Xeon).", "VASP, optB88-vdW single point with band energies (22 atoms, 16 k-points, bands at 46 k-points): 5.2 min on 32 vCPUs (Intel Xeon).", "Together these used 5.4 vCPU-hours."]}}